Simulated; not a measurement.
{"formula": "RhPdPt4", "space_group": "Fddd", "property": "orbital make-up of the electronic states", "method": {"name": "r²SCAN, with Löwdin's projections of the states", "program": "our DFT code", "known_error": "In our tests on 61 crystals, our DFT code and VASP agreed within 0.05 eV on a centre and 1 point on a share nine times in ten, but another choice of orbitals often changes a share by 10 to 60% of itself, and typically moves a centre by 0.1 eV, or by 0.3 for an early metal's d and 0.7 for a metal's p."}, "notes": ["Our DFT code projects the states on free atoms' orbitals, made orthogonal by Löwdin's method, and our own script averages over energy, so counts and shares are approximate.", "A shell's centre is the mean energy of the middle 80% of its filled states, over all its element's atoms, and its marks are the means around their 10% and 90% points. Its count includes its share of the bonds, so a formally empty shell has one too.", "Energies are from the Fermi level, and states are counted down to −12 eV. A shell may have gaps between its marks, so its centre is a mean and needn't be a level. Weight in a distant band can pull a mark far out, and the centre too.", "Densities of states are of both spins, and are converged to about 5%, except beside narrow peaks and in dips. Those at the Fermi level are averaged over about 0.1 eV, so beside a steep edge they take in its tail.", "The rest of the states lies in shells that aren't named, such as most elements' outer s, or in no orbital, as between the atoms. Most metals' empty p shells aren't projected on, so their neighbours' counts and shares take in part of that weight.", "These states are calculated without spin–orbit coupling, which would split Pt 5d.", "The remaining notes are on the crystal's structure and ground state.", "The magnetic orders were compared without spin–orbit coupling, which is strong on Rh, and can change which is lowest.", "r²SCAN can give a metal moments that are too large, or that the real one lacks, and can choose the wrong order."], "values": {"filled_shells": {"Rh 4d": {"electrons_per_atom": 8.2, "centre_eV": -2.69, "lower_mark_eV": -5.6, "upper_mark_eV": -0.4}, "Pd 4d": {"electrons_per_atom": 9.2, "centre_eV": -3.03, "lower_mark_eV": -5.6, "upper_mark_eV": -0.7}, "Pt 5d": {"electrons_per_atom": 8.9, "centre_eV": -3.41, "lower_mark_eV": -5.9, "upper_mark_eV": -0.7}}, "states_at_the_fermi_level_per_eV_per_atom": 1.43, "mean_states_per_eV_per_atom_in_ranges_from_the_fermi_level": {"−1.5 to 0 eV": 1.36, "−0.3 to 0 eV": 1.56, "0 to 0.3 eV": 1.18, "0 to 1.5 eV": 0.64}, "shares_at_the_fermi_level_percent": {"Pt 5d": 61, "Rh 4d": 20, "Pd 4d": 14, "the rest": 4}, "states_at_the_fermi_level_per_eV_per_atom_of_its_element": {"Rh 4d": 1.74, "Pd 4d": 1.19, "Pt 5d": 1.31}}, "structure": {"origin_choice": 2, "cell": {"a": 5.519, "b": 7.856, "c": 16.618}, "sites": [["Rh", "8a", 0.125, 0.125, 0.125], ["Pd", "8b", 0.125, 0.125, 0.625], ["Pt", "16g", 0.125, 0.125, 0.2911], ["Pt", "16g", 0.125, 0.125, 0.4569]], "relaxed_in": "r²SCAN", "starting_structure": "a calculated one from the Alexandria database"}, "ground_state": {"method": "r²SCAN", "program": "our DFT code", "energy_above_hull_meV_per_atom": 14, "magnetic_order": "ferromagnetic"}, "notes_on_the_results": {"notes": ["Within 1.5 eV of the Fermi level the density of states, per eV and atom and averaged over about 0.1 eV, is highest (1.61) at −0.35 eV. Within 1.5 eV of the Fermi level it is lowest (0.25) at the upper end of that range."]}, "run_times": {"this_property": ["Our DFT code, r²SCAN single point with density of states (12 atoms, 8×8×8 k-mesh, 15×15×15 k-mesh for the density of states, spin-polarised): 2.2 min on 16 vCPUs (AMD EPYC)."]}}